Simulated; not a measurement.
{"formula": "AgHgSI", "space_group": "P2_12_12_1", "property": "spin–orbit splittings at the band edges", "method": {"name": "r²SCAN with spin–orbit coupling", "program": "dft", "known_error": "In our tests on 11 semiconductors with no atom heavier than tellurium, r²SCAN's split-off energies were typically 5% under the measured ones (in Carrier and Wei, arXiv:cond-mat/0403409), while its gaps are usually too narrow, and its spin splittings have had only one test against measurement (Sakano et al., arXiv:1205.3005)."}, "notes": ["The bands, and so the gap, were made self-consistent with spin–orbit coupling, with no atom moved.", "Coordinates of k are in the reciprocal axes of the conventional cell.", "The remaining notes are on the crystal's structure and ground state.", "r²SCAN+rVV10 puts Cu's and Ag's filled d levels too high, so such a compound's gap is typically 0.6 to 1.1 eV too narrow, and can close."], "structure": {"cell": {"a": 7.089, "b": 7.693, "c": 8.456}, "sites": [["Ag", "4a", 0.1069, 0.1722, 0.3957], ["Hg", "4a", 0.2515, 0.7287, 0.4851], ["S", "4a", 0.0004, 0.3604, 0.1549], ["I", "4a", 0.0097, 0.3837, 0.6486]], "relaxed_in": "r²SCAN+rVV10", "starting_structure": "a calculated one from the Materials Project"}, "values": {"r²SCAN_gap_without_the_coupling_eV": 1.81, "r²SCAN_gap_with_the_coupling_eV": 1.73, "valence_top_at": "near k = (0.12, 0, 0)", "conduction_bottom_at": "Γ", "valence_spin_splitting_meV": 30, "valence_spin_splitting_coefficient_α_eV_Å": 0.25, "conduction_spin_splitting_meV": 0, "conduction_spin_splitting_coefficient_α_eV_Å": "under 0.05"}, "ground_state": {"method": "r²SCAN+rVV10", "program": "dft", "energy_above_hull_meV_per_atom": 0, "magnetic_order": "none"}, "notes_on_the_results": {"notes": ["Without the coupling, neither edge is a threefold level that lies clear of the other bands, so no split-off energy is given.", "Spins at the valence edge: the band's two branches lie 30 meV apart. The edge lies 0.111 Å⁻¹ from Γ, where time reversal makes them meet, and 9.3 meV higher than the band there. Near Γ they part by 2αk, with a linear coefficient α of 0.25 eV Å along [0 0 1], 0.19 along [0 1 0], and 0.14 at right angles to both. The edge's offset is partly in a direction with less splitting, and parts the levels only as 0.062 Å⁻¹ would at the largest α. The spins point towards the point or away from it, in a radial pattern, one way where k lies along [1 0 0] and the other way where it lies across that. Their component along any one axis makes up at most 52% of their squared length, with each direction of k weighted by its splitting squared. Rashba's pattern makes up 0% of the spins' squared length, with the same weights.", "Spins at the conduction edge: the band's two branches lie within 1 meV of each other. Near Γ they have no splitting that is linear in k, or one with a coefficient under 0.05 eV Å. The fit gives about 0.005, which is too small to be resolved here."]}, "run_times": {"this_property": ["r²SCAN single point, 2 runs (16 atoms): 27 s (24 k-points) and 64 s (96 k-points) on 4 vCPUs (AMD EPYC).", "r²SCAN single point with band energies (16 atoms, 24 k-points, bands at 54 k-points): 17 s on 16 vCPUs (AMD EPYC).", "r²SCAN single point with band energies (16 atoms, 24 k-points, bands at 4 k-points): 33 s on 4 vCPUs (AMD EPYC).", "r²SCAN+SOC single point with band energies (16 atoms, 24 k-points, with a search for the band edges over many further k-points): 2.7 min on 16 vCPUs (AMD EPYC).", "Together these used 56 vCPU-minutes."]}}